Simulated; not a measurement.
{"material": "amorphous SiO₂/largely crystalline HfO₂ with an oxide layer of 50% Sn and 50% Sr", "family": "dipole layers between amorphous silica and largely crystalline hafnia", "design": {"dopant": "Sr", "codopant": "Sn", "share": 50}, "added_cations_1e14_per_cm2": {"Sn": 3.63, "Sr": 3.63}, "method": "Learned potentials made this structure. NEP89 quenched the two films, and PET-MAD relaxed them, and then, with every mass set to 25 u, melted the middle of the stack at 5000 K, held it at 3200 K for 4.5 ps, cooled it to 1400 K in 9 ps and then to 100 K, and relaxed it. r²SCAN at 500 eV (PAW, Γ point, dipole correction) then relaxed it for up to 12 steps, towards 0.12 eV/Å. Atoms tagged 0 stayed where the potentials put them, and those tagged 2 moved as one body. The undoped stacks' and crystalline oxides' values were calculated beforehand in the DFT code, with the same PAW files. A threshold shift is the vacuum step of a blank, which is the same stack with a layer of HfO₂, less this stack's.", "check_against_measurements": "This method missed its check: for six elements, differences between mean shifts were 0.32 V off, where 0.25 was allowed and predicting no change gives 0.44. That supports a large change's direction, and not its size. The other quantities are unchecked. No measured shift was compared for Sn. Measured with Sr alone, in other stacks: the most negative of five caps of unknown dose (Kirsch et al., Applied Physics Letters, 2008), whose shifts were 0.25 to 0.6 V in size (Sivasubramani et al., VLSI Symposium 2007).", "limits": "There is no silicon channel, gate metal or fixed charge, and the layer was put at the interface by hand. The potentials have no explicit long-range electrostatics. PET-MAD's energies favour large dipoles more than r²SCAN's do, so it probably exaggerates differences between layers. The slab's free faces can set its gap. The melt's height is fixed by an assumed volume for each oxide, which the added thickness mostly repeats.", "note": "This is one small glass. Its step scatters from glass to glass by 0.6 to 1.2 V, depending on the layer, so only the mean of many is a prediction. A state's shares are as the DFT code divides it among the atoms, and another division would give other shares.", "zero_of_the_shifts": "The blank only adds HfO₂ to HfO₂, which should shift nothing, yet its vacuum step lies 0.26 ± 0.05 V from that of the stack with no layer, for an unknown cause. So the zero of these shifts is unsure by about that much, and those from the blank were mostly more negative than the measured ones.", "threshold_shift_of_all_cells_V": {"mean": -0.624, "standard_error": 0.077, "cells": 123, "mean_from_the_stack_with_no_layer": -0.378}, "r2SCAN": {"vacuum_step_hafnia_less_silica_eV": -0.209, "slab_gap_eV": 3.266, "highest_filled_state_shares": {"Si": 0.0, "O": 0.93, "Hf": 0.06, "Sn": 0.0, "Sr": 0.01}, "lowest_empty_state_shares": {"Si": 0.02, "O": 0.6, "Hf": 0.07, "Sn": 0.26, "Sr": 0.05}, "threshold_shift_V": -1.623, "largest_force_left_eV_per_angstrom": 0.111, "dopants": {"Sn": {"effective_coordination_number": 5.37, "oxygen_bond_angstrom": 2.053, "share_of_its_oxygens_on_Si": 0.28, "share_of_its_oxygens_on_Hf": 0.72}, "Sr": {"effective_coordination_number": 5.61, "oxygen_bond_angstrom": 2.568, "share_of_its_oxygens_on_Si": 0.39, "share_of_its_oxygens_on_Hf": 0.7}}, "Si_O_Si_bridges": 42, "oxygens_on_one_Si": 13, "O_O_bonds": 0}, "structure_from_the_learned_potentials": {"cell_angstrom": [10.5, 10.5, 30.0], "elements": "Si O O O O Si O Si O O O O O O O O Si O O O O Si Si O Si Si Si Si O O O O O O O O O Si O O O Si Si O O O Si O Si Si Si Si O O Si O O O O O O O Si Si O O Si Si O Si O O Hf O O O Hf O O Hf O Hf Hf Hf O O O Hf Hf Hf O O O O O O O O O O O Hf O Hf Hf O O O Hf Hf O Hf O Hf O O O O O Hf Hf O O O O O Hf O O O O Hf Hf O Hf O O O O O O O Hf Hf O O O Sn Sr O O Sr Sn Sn Sr O O Sn O Sr O O O O", "tags": "11111001100110100000000001110111011111111100100110011011011010110000000121211111112121121212121212212222112111111121222221222111221221112222122211111111111111111111", "positions_angstrom": [[1.562, 6.756, 11.406], [6.863, 3.938, 12.049], [8.527, 7.874, 13.325], [1.517, 7.14, 14.929], [1.458, 10.277, 10.276], [8.188, 0.898, 7.138], [1.486, 5.811, 5.489], [2.546, 9.731, 11.312], [8.337, 6.077, 11.365], [5.612, 6.841, 7.485], [10.018, 4.666, 8.748], [8.923, 2.06, 11.916], [10.251, 2.888, 16.097], [2.063, 1.444, 8.109], [8.702, 8.776, 10.774], [3.98, 1.221, 6.16], [5.26, 0.381, 6.731], [0.76, 6.857, 7.804], [5.217, 0.581, 8.331], [10.128, 4.132, 6.242], [8.543, 2.496, 7.464], [6.962, 6.324, 8.284], [1.515, 7.2, 6.398], [6.756, 0.891, 6.326], [4.861, 9.972, 9.44], [1.304, 3.992, 12.333], [9.631, 2.732, 10.62], [10.372, 1.566, 17.137], [9.312, 0.175, 6.163], [2.2, 0.011, 12.706], [8.37, 3.615, 10.056], [2.483, 2.83, 12.44], [3.102, 7.544, 6.612], [8.404, 3.349, 14.144], [3.967, 10.307, 10.758], [2.508, 8.1, 11.5], [6.277, 9.477, 10.074], [0.973, 3.226, 15.017], [0.098, 7.259, 11.804], [10.3, 1.657, 9.599], [6.543, 5.464, 9.644], [5.88, 2.827, 16.512], [1.259, 4.335, 6.202], [4.125, 8.691, 8.746], [1.617, 6.006, 9.976], [7.865, 5.227, 7.418], [2.407, 1.551, 6.478], [6.308, 7.616, 19.757], [7.735, 2.681, 12.881], [0.943, 5.465, 8.625], [9.067, 4.085, 7.497], [7.756, 9.142, 9.49], [4.705, 8.953, 14.51], [0.387, 9.993, 8.028], [8.978, 7.527, 11.842], [1.55, 1.75, 14.609], [1.448, 0.438, 5.782], [7.639, 2.38, 16.805], [4.087, 1.442, 13.841], [7.754, 7.709, 8.717], [0.37, 3.701, 11.066], [8.077, 10.421, 8.483], [7.517, 4.809, 10.783], [2.57, 1.44, 13.389], [0.643, 8.482, 5.845], [5.111, 9.277, 6.406], [0.287, 9.986, 6.405], [4.492, 8.036, 7.29], [2.027, 2.975, 5.745], [0.948, 0.635, 9.029], [1.867, 4.512, 7.705], [0.391, 3.848, 13.639], [8.551, 9.835, 22.973], [4.021, 8.888, 18.515], [4.671, 9.828, 24.459], [0.2, 7.624, 17.442], [10.21, 1.232, 20.389], [4.544, 6.212, 15.031], [8.963, 9.904, 20.721], [4.609, 5.239, 16.922], [1.101, 4.529, 18.148], [4.867, 4.423, 20.413], [0.717, 1.074, 24.07], [10.444, 8.292, 19.278], [7.436, 1.086, 22.69], [9.03, 6.896, 19.897], [6.258, 6.39, 17.26], [5.968, 1.081, 24.083], [7.529, 2.896, 19.121], [3.308, 6.319, 22.979], [1.051, 2.643, 20.162], [1.862, 9.821, 24.497], [3.52, 2.859, 20.783], [4.671, 6.323, 24.461], [6.831, 0.72, 18.823], [1.863, 6.319, 24.498], [6.8, 4.836, 20.014], [7.116, 6.335, 24.511], [1.866, 2.82, 24.497], [3.857, 6.249, 20.857], [4.721, 4.579, 22.496], [0.719, 8.072, 24.074], [4.717, 1.076, 22.498], [0.718, 4.572, 24.073], [5.636, 0.239, 14.404], [2.432, 9.52, 16.304], [4.674, 2.831, 24.452], [6.447, 4.213, 15.624], [7.698, 0.256, 16.906], [7.333, 9.387, 19.725], [8.446, 4.528, 18.053], [2.552, 10.14, 18.163], [7.258, 9.765, 15.26], [2.374, 3.018, 18.738], [9.964, 1.086, 22.486], [3.644, 1.277, 18.672], [9.968, 8.08, 22.49], [4.721, 8.071, 22.501], [9.921, 9.835, 24.444], [5.968, 4.581, 24.085], [8.554, 6.335, 22.979], [5.813, 3.427, 18.037], [7.439, 8.083, 22.693], [7.117, 2.833, 24.505], [7.114, 9.833, 24.502], [1.446, 1.571, 17.473], [4.785, 1.038, 20.367], [0.752, 10.212, 19.236], [2.19, 1.072, 22.682], [9.922, 6.33, 24.452], [8.75, 2.615, 20.781], [8.552, 2.836, 22.974], [3.307, 9.822, 22.98], [9.429, 1.728, 18.472], [4.347, 8.185, 20.333], [3.717, 4.566, 18.739], [9.966, 4.583, 22.49], [2.194, 8.07, 22.689], [7.438, 4.588, 22.695], [2.19, 4.571, 22.684], [6.023, 2.592, 20.532], [9.924, 2.831, 24.446], [5.97, 8.079, 24.088], [3.306, 2.823, 22.975], [3.028, 6.561, 17.087], [5.718, 1.171, 16.167], [3.3, 9.917, 20.863], [8.489, 4.139, 15.986], [6.746, 7.355, 14.956], [4.326, 3.351, 16.097], [2.059, 5.454, 12.323], [4.532, 4.073, 13.764], [7.504, 6.221, 18.802], [1.056, 5.927, 16.638], [0.618, 5.249, 20.411], [1.448, 7.467, 19.962], [6.689, 1.51, 13.239], [3.28, 7.859, 15.486], [8.129, 9.044, 17.919], [10.166, 8.622, 15.167], [9.622, 5.741, 15.762], [1.957, 4.319, 15.611], [9.704, 0.327, 16.35], [5.756, 9.829, 20.796]]}, "structure_after_r2SCAN": {"cell_angstrom": [10.5, 10.5, 30.0], "elements": "Si O O O O Si O Si O O O O O O O O Si O O O O Si Si O Si Si Si Si O O O O O O O O O Si O O O Si Si O O O Si O Si Si Si Si O O Si O O O O O O O Si Si O O Si Si O Si O O Hf O O O Hf O O Hf O Hf Hf Hf O O O Hf Hf Hf O O O O O O O O O O O Hf O Hf Hf O O O Hf Hf O Hf O Hf O O O O O Hf Hf O O O O O Hf O O O O Hf Hf O Hf O O O O O O O Hf Hf O O O Sn Sr O O Sr Sn Sn Sr O O Sn O Sr O O O O", "tags": "11111001100110100000000001110111011111111100100110011011011010110000000121211111112121121212121212212222112111111121222221222111221221112222122211111111111111111111", "positions_angstrom": [[1.642, 6.808, 11.356], [6.962, 4.05, 12.095], [8.688, 7.954, 13.312], [1.697, 7.37, 14.941], [1.474, 10.301, 10.285], [8.188, 0.898, 7.138], [1.486, 5.811, 5.489], [2.585, 9.794, 11.324], [8.403, 6.159, 11.325], [5.612, 6.841, 7.485], [10.018, 4.666, 8.748], [9.038, 2.187, 11.985], [10.485, 3.124, 16.112], [2.063, 1.444, 8.109], [8.732, 8.829, 10.753], [3.98, 1.221, 6.16], [5.26, 0.381, 6.731], [0.76, 6.857, 7.804], [5.217, 0.581, 8.331], [10.128, 4.132, 6.242], [8.543, 2.496, 7.464], [6.962, 6.324, 8.284], [1.515, 7.2, 6.398], [6.756, 0.891, 6.326], [4.861, 9.972, 9.44], [1.395, 4.046, 12.268], [9.692, 2.781, 10.631], [10.676, 1.804, 17.147], [9.312, 0.175, 6.163], [2.306, 0.104, 12.713], [8.412, 3.65, 10.077], [2.574, 2.893, 12.386], [3.102, 7.544, 6.612], [8.524, 3.547, 14.184], [3.985, 10.37, 10.732], [2.58, 8.159, 11.483], [6.275, 9.456, 10.058], [1.125, 3.397, 14.943], [0.174, 7.314, 11.697], [10.308, 1.669, 9.604], [6.571, 5.483, 9.658], [6.085, 3.06, 16.611], [1.259, 4.335, 6.202], [4.125, 8.691, 8.746], [1.686, 6.03, 9.932], [7.865, 5.227, 7.418], [2.407, 1.551, 6.478], [6.584, 7.927, 19.654], [7.853, 2.843, 12.942], [0.943, 5.465, 8.625], [9.067, 4.085, 7.497], [7.763, 9.143, 9.487], [4.891, 9.145, 14.481], [0.387, 9.993, 8.028], [9.07, 7.592, 11.819], [1.676, 1.895, 14.593], [1.448, 0.438, 5.782], [7.894, 2.634, 16.847], [4.198, 1.596, 13.87], [7.754, 7.709, 8.717], [0.472, 3.741, 10.991], [8.077, 10.421, 8.483], [7.58, 4.87, 10.799], [2.689, 1.541, 13.383], [0.643, 8.482, 5.845], [5.111, 9.277, 6.406], [0.287, 9.986, 6.405], [4.492, 8.036, 7.29], [2.027, 2.975, 5.745], [0.948, 0.635, 9.029], [1.867, 4.512, 7.705], [0.464, 3.921, 13.56], [8.904, 10.153, 23.026], [4.13, 9.019, 18.595], [5.023, 10.146, 24.512], [0.523, 7.726, 17.584], [10.568, 1.439, 20.429], [4.736, 6.423, 15.036], [9.314, 10.2, 20.765], [4.878, 5.511, 16.975], [1.456, 4.638, 18.025], [5.189, 4.73, 20.48], [1.069, 1.392, 24.123], [10.858, 8.361, 19.465], [7.789, 1.404, 22.743], [9.147, 7.308, 19.917], [6.556, 6.64, 17.206], [6.321, 1.399, 24.136], [7.833, 3.105, 19.175], [3.661, 6.637, 23.032], [1.431, 2.806, 20.117], [2.214, 10.139, 24.55], [3.884, 3.144, 20.803], [5.024, 6.641, 24.514], [7.228, 0.97, 18.828], [2.216, 6.636, 24.55], [7.115, 5.122, 20.031], [7.469, 6.653, 24.564], [2.219, 3.138, 24.55], [4.309, 6.581, 20.897], [5.074, 4.897, 22.548], [1.072, 8.39, 24.127], [5.07, 1.394, 22.551], [1.071, 4.889, 24.126], [5.78, 0.454, 14.489], [2.715, 9.756, 16.296], [5.026, 3.149, 24.505], [6.607, 4.426, 15.696], [7.969, 0.501, 16.887], [7.737, 9.627, 19.711], [8.769, 4.795, 18.111], [2.847, 10.412, 18.155], [7.435, 9.992, 15.264], [2.787, 3.261, 18.737], [10.316, 1.404, 22.539], [3.997, 1.503, 18.7], [10.321, 8.398, 22.543], [5.074, 8.389, 22.554], [10.274, 10.153, 24.497], [6.32, 4.899, 24.138], [8.907, 6.653, 23.032], [6.103, 3.636, 18.137], [7.792, 8.401, 22.746], [7.469, 3.15, 24.558], [7.466, 10.15, 24.555], [1.75, 1.785, 17.472], [5.116, 1.32, 20.444], [1.151, 10.319, 19.333], [2.543, 1.389, 22.735], [10.275, 6.647, 24.505], [9.181, 2.958, 20.779], [8.905, 3.154, 23.027], [3.66, 10.14, 23.033], [9.78, 1.953, 18.509], [4.762, 8.49, 20.4], [4.046, 4.89, 18.793], [10.318, 4.901, 22.542], [2.547, 8.388, 22.742], [7.791, 4.906, 22.748], [2.543, 4.889, 22.737], [6.403, 2.849, 20.609], [10.277, 3.149, 24.499], [6.322, 8.396, 24.141], [3.659, 3.141, 23.028], [3.257, 6.762, 17.056], [5.929, 1.428, 16.221], [3.698, 10.235, 20.937], [8.683, 4.364, 16.016], [6.893, 7.59, 14.89], [4.486, 3.586, 16.3], [2.141, 5.516, 12.274], [4.457, 4.274, 13.906], [7.743, 6.496, 18.775], [1.319, 6.084, 16.607], [0.286, 5.08, 20.148], [1.502, 7.17, 20.233], [6.827, 1.657, 13.292], [3.467, 8.077, 15.479], [8.396, 9.288, 17.84], [10.28, 8.745, 15.34], [9.862, 5.93, 15.766], [2.165, 4.519, 15.369], [9.969, 0.585, 16.348], [6.17, 10.124, 20.785]]}, "run_times": ["melt and quench of 2 cells with the learned potential PET-MAD, 64 runs (164 atoms): 2,154 to 6,388 s each on 4 vCPUs (AMD EPYC, Intel Xeon).", "r²SCAN relaxation, 127 runs (164 atoms): 113 to 1,072 s each on 16 vCPUs (AMD EPYC, Intel Xeon).", "HSE06 single point, 3 runs (164 atoms): 432 to 1,224 s each on 16 vCPUs (AMD EPYC, Intel Xeon)."]}